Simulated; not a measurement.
{"formula": "NaCdSbS3", "space_group": "C2/c", "property": "elastic stiffness", "method": {"name": "r²SCAN, from the stresses under strains of about 1% with the atoms relaxed, at 0 K", "program": "dft", "known_error": "In our tests of r²SCAN on semiconductors and insulators without moments, the bulk modulus was typically 6% from the measured one (167 crystals), and the shear modulus 4%, mostly too high (57)."}, "notes": ["The constants are the independent ones, in Voigt's notation, with x along a and y in the plane of a and b.", "The first three moduli are a polycrystal's, as Hill's means of Reuss's and Voigt's bounds, and they give the sound speeds and the Debye temperature. The hydrostatic bulk modulus is a single crystal's, in the limit of zero pressure. The minimum conductivity is Cahill's estimate of what vibrations alone would carry in the same solid fully disordered, at high temperature, and isn't the crystal's.", "An elastically stable crystal can still have unstable vibrations.", "The values leave out spin–orbit coupling.", "The remaining notes are on the crystal's structure and ground state.", "The gap in r²SCAN is typically 20 to 30% too narrow, by our tests."], "values": {"bulk_modulus_GPa": 23.3, "shear_modulus_GPa": 15.0, "young_modulus_GPa": 37.0, "poisson_ratio": 0.24, "elastically_stable": true, "elastic_constants_GPa": {"C11": 45.7, "C12": 9.9, "C13": 18.7, "C22": 32.7, "C23": 13.1, "C33": 55.7, "C44": 12.8, "C55": 15.1, "C66": 17.1, "C15": -0.1, "C25": -0.5, "C35": 0.6, "C46": 0.1}, "density_g_per_cm3": 4.15, "hydrostatic_bulk_modulus_GPa": 22.4, "bulk_modulus_bounds_GPa": [22.4, 24.2], "shear_modulus_bounds_GPa": [14.8, 15.2], "universal_anisotropy_index": 0.21, "bulk_over_shear_modulus": 1.56, "young_moduli_along_x_y_z_GPa": [38.4, 28.8, 45.3], "linear_compressibilities_along_x_y_z_per_TPa": [13.6, 23.3, 7.9], "longitudinal_sound_speed_km_per_s": 3.23, "transverse_sound_speed_km_per_s": 1.9, "mean_sound_speed_km_per_s": 2.11, "debye_temperature_K": 219, "minimum_lattice_thermal_conductivity_W_per_m_K": 0.48}, "measured": ["Measured on NaCdSbS3 (monoclinic): density 4.23 g/cm³ (X-ray density).", "Measured on NaCdSbS3 (monoclinic): density 4.23 g/cm³ (X-ray density from unit cell)."], "structure": {"cell": {"a": 8.21, "b": 8.263, "c": 17.132, "beta": 103.1}, "sites": [["Na", "8f", 0.1621, 0.1498, 0.0792], ["Cd", "4e", 0, 0.3789, 0.25], ["Cd", "4e", 0, 0.8721, 0.25], ["Sb", "8f", 0.1791, 0.3761, 0.5949], ["S", "8f", 0.0492, 0.4354, 0.4009], ["S", "8f", 0.0974, 0.0743, 0.9032], ["S", "8f", 0.2493, 0.3317, 0.742]], "relaxed_in": "r²SCAN", "starting_structure": "a calculated one from the Materials Project"}, "ground_state": {"method": "r²SCAN", "program": "dft", "energy_above_hull_meV_per_atom": 10, "magnetic_order": "none"}, "run_times": {"this_property": ["r²SCAN relaxation in a fixed cell for the elastic constants, 2 runs (24 atoms, 48 k-points, 6 steps): 28 to 41 s each on 16 vCPUs.", "r²SCAN relaxation in a fixed cell for the elastic constants, 6 runs (24 atoms, 48 k-points): from 50 s (6 steps) to 7.5 min (5 steps) on 4 vCPUs, summing to 18 min.", "r²SCAN relaxation in a fixed cell for the elastic constants (24 atoms, 48 k-points, 5 steps): 4 s on one H100 GPU.", "Together these used 89 vCPU-minutes and 4 s of an H100."]}}